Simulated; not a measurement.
{"formula": "BaFeSn2F8", "space_group": "P-1", "property": "Bader charges", "method": {"name": "r²SCAN+U (U = 2.5 eV on Fe), with Bader's analysis of the density", "program": "our DFT code", "known_error": "In our tests on over 100 crystals, our DFT code's and VASP's mean charges of an element differed by 0.01 e in the median, and by about 0.3 e at most, in perchlorates, where our DFT code's match a calculation with all the electrons."}, "notes": ["A Bader charge is not an oxidation state: in a salt it's usually smaller, and in an alloy it also counts how the atoms share the space.", "Our own script averages the atoms' charges, and gives any maximum of the density on a bond between two like atoms of a non-metal or metalloid to those atoms.", "The values leave out spin–orbit coupling.", "The remaining notes are on the crystal's structure and ground state.", "In our tests on five chlorides and bromides, the gap in r²SCAN with a U was up to 1.5 eV too narrow. We have tested no fluoride, whose gap may be several eV too narrow.", "r²SCAN+U can choose the wrong magnetic order, or give one to a crystal that really has none."], "caution": "The crystal's structure or ground state is in some doubt; see the notes after the results.", "values": {"mean_charges_e": {"Ba": 1.71, "Fe": 1.61, "Sn": 1.6, "F": -0.81}, "mean_basin_volumes_Å3": {"Ba": 25.0, "Fe": 10.5, "Sn": 21.1, "F": 14.7}}, "structure": {"cell": {"a": 4.797, "b": 5.232, "c": 7.884, "alpha": 90.58, "beta": 98.59, "gamma": 89.96}, "sites": [["Ba", "1a", 0, 0, 0], ["Fe", "1b", 0, 0, 0.5], ["Sn", "2i", 0.4357, 0.5241, 0.2642], ["F", "2i", 0.1882, 0.2357, 0.7153], ["F", "2i", 0.186, 0.1522, 0.3196], ["F", "2i", 0.3034, 0.6743, 0.5466], ["F", "2i", 0.435, 0.7513, 0.9097]], "relaxed_in": "r²SCAN+U (U = 2.5 eV on Fe)", "starting_structure": "a calculated one from the Alexandria database"}, "ground_state": {"method": "r²SCAN+U", "program": "our DFT code", "energy_above_hull_meV_per_atom": 79, "magnetic_order": "ferromagnetic", "kind_of_order_is_decided_in_this_method": false}, "notes_on_the_results": {"notes": ["The remaining notes are on the crystal's structure and ground state.", "The magnetic order is undecided, since the lowest states are too close to rank with confidence.", "The gap depends on the order: in r²SCAN+U and on the same k-points, another state, with opposed spins and no net moment, has a gap that is 0.07 eV wider."]}, "run_times": {"this_property": ["Our DFT code, r²SCAN+U single point with Bader charges (12 atoms, 192 k-points, spin-polarised): 55 s on 16 vCPUs (AMD EPYC)."]}}